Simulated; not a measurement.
{"formula": "La4O4Se3", "space_group": "Amm2", "property": "surface energy and band edges", "of": {"face": "(0 0 1)", "terminations": ["2 Se, with La at 1.90 Å beneath it as cut", "Se, with 2 La at 1.67 Å beneath it as cut"]}, "method": {"name": "r²SCAN on a slab", "program": "dft"}, "notes": ["The cut breaks 17.0 La–Se (3.23 to 3.24 Å) and 5.7 Se–Se (3.10 Å) bonds per nm², for the two new faces together.", "The slab's two sides differ, so its energy and stress are their means, and any pair of numbers is in the order of the terminations.", "The slab is bare and stoichiometric. A learned potential (PET-OMat) chose its cut.", "The remaining notes are on the crystal's structure and ground state.", "The gap in r²SCAN is typically 20 to 30% too narrow, by our tests."], "caution": "Some of these results are doubtful; see the notes after them.", "structure": {"cell": {"a": 8.57, "b": 4.107, "c": 13.242}, "sites": [["La", "2a", 0, 0, 0], ["La", "2b", 0.5, 0, 0.0174], ["La", "4c", 0.2368, 0, 0.6844], ["O", "2a", 0, 0, 0.5864], ["O", "2b", 0.5, 0, 0.6148], ["O", "4c", 0.2439, 0, 0.0892], ["Se", "2a", 0, 0, 0.3105], ["Se", "4c", 0.3549, 0, 0.3568]], "relaxed_in": "r²SCAN", "starting_structure": "a measured one from the Crystallography Open Database", "slab": {"atoms": 33, "thickness_A": 19.9, "surface_cell": {"a": 4.11, "b": 8.57, "gamma": 90.0}}}, "values": {"mean_surface_energy_J_per_m2": null, "ionisation_energy_eV": null, "electron_affinity_eV": null}, "ground_state": {"method": "r²SCAN", "program": "dft", "energy_above_hull_meV_per_atom": 0, "magnetic_order": "none"}, "notes_on_the_results": {"notes": ["As cut, the slab has an electric field inside, from a polar cut or from charge that passes between its sides, and it wasn't relaxed. Another termination of this face needn't have one. Such a field tilts a slab's levels, and makes its energy depend on its thickness. So its figures are unreliable, and none is given as a value."], "on_the_method": {"known_error": "None applies, since it gives no value."}}, "run_times": {"this_property": ["The learned potential PET-OMat, first guess at the structure, which DFT may not use (11 atoms): 9 s on 4 vCPUs (Intel Xeon).", "The learned potential PET-OMat, screening and relaxations of candidate slabs, 4 runs (at most 128 atoms): from 69 s (1 face) to 2.8 min (13 faces) on 16 vCPUs, summing to 6.6 min.", "r²SCAN single point, 19 runs: from 27 s (33 atoms, 15 k-points, cell with vacuum) to 17 min (110 atoms, 28 k-points, cell with vacuum) on 16 vCPUs (AMD EPYC), summing to 47 min.", "r²SCAN single point, 10 runs: from 14 s (11 atoms, 45 k-points) to 60 s (55 atoms, 2 k-points, cell with vacuum) on 4 vCPUs (AMD EPYC), summing to 5.5 min.", "r²SCAN relaxation in a fixed cell, 4 runs (cell with vacuum): from 50 s (44 atoms, 8 k-points, 6 steps) to 2.2 min (66 atoms, 8 k-points, 9 steps) on 16 vCPUs (AMD EPYC), summing to 6.1 min.", "r²SCAN single point with band energies, 2 runs (cell with vacuum): 3.3 min (66 atoms, 10 k-points, bands at 21 k-points) and 4.1 min (88 atoms, 6 k-points, bands at 14 k-points) on 16 vCPUs (AMD EPYC).", "r²SCAN single point with band energies, 2 runs (11 atoms, bands at 1 k-point): 13 s (48 k-points) and 13 s (45 k-points) on 4 vCPUs (AMD EPYC).", "HSE06 single point with band energies (11 atoms, 48 k-points, bands at 2 k-points): 33 s on 16 vCPUs (AMD EPYC).", "HSE06 single point, 2 runs (cell with vacuum): 22 min (44 atoms, 3 k-points) and 27 min (55 atoms, 2 k-points) on 16 vCPUs (AMD EPYC).", "Together these used 31 vCPU-hours.", "These runs were for 7 cuts of its faces together."]}}